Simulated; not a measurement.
{"formula": "KLi2(OH)3", "space_group": "P2_1/m", "property": "infrared spectrum", "method": {"name": "r²SCAN+rVV10, from the harmonic vibrations at Γ and the Born charges, with the response to a field in r²SCAN", "program": "dft", "known_error": "In our tests of r²SCAN on 200 measured infrared and Raman lines of 41 crystals, half of the frequencies were within 1.6% and nine in ten within 7%, soft ones worst, but no intensity was compared with a measurement."}, "notes": ["By symmetry, the optical modes are 17Ag + 10Bg, seen in Raman spectra alone; and 9Au + 15Bu, seen in infrared spectra alone.", "Only a few kinds of bond are examined in naming a mode's motion, so it may also stretch others.", "The lines are at their harmonic, transverse frequencies. Stability away from Γ wasn't calculated. Intensities are areas, averaged over directions and for a mole of the formula as it's written. A relative one has the largest as 100, and is null where symmetry forbids the line. Brackets give the direction of the field that is absorbed. Only the main shares of the kinetic energy are given.", "Harmonic stretches of bonds to H lie several per cent above the real ones.", "The remaining notes are on the crystal's structure and ground state.", "The gap in r²SCAN+rVV10 is typically 20 to 30% too narrow, by our tests."], "caution": "The crystal's structure or ground state is in some doubt; see the notes after the results.", "values": {"infrared_active_lines": 24, "strongest_line_cm-1": 3553, "its_intensity_km_per_mol": 830, "total_intensity_km_per_mol": 3933, "highest_polar_longitudinal_frequency_cm-1": 3746, "lines": [{"frequency_cm-1": 101, "symmetry": "Bg", "relative_intensity": null, "raman_active": true, "kinetic_energy": "K 91%"}, {"frequency_cm-1": 102, "symmetry": "Ag", "relative_intensity": null, "raman_active": true, "kinetic_energy": "K 75%, O 22%"}, {"frequency_cm-1": 108, "symmetry": "Ag", "relative_intensity": null, "raman_active": true, "kinetic_energy": "K 90%"}, {"frequency_cm-1": 121, "symmetry": "Bu (⊥ b)", "relative_intensity": 10, "raman_active": false, "kinetic_energy": "K 62%, O 31%"}, {"frequency_cm-1": 134, "symmetry": "Au (∥ b)", "relative_intensity": 11, "raman_active": false, "kinetic_energy": "K 60%, O 31%"}, {"frequency_cm-1": 140, "symmetry": "Ag", "relative_intensity": null, "raman_active": true, "kinetic_energy": "O 66%, K 30%", "motion": "shifts OH groups"}, {"frequency_cm-1": 143, "symmetry": "Bu (⊥ b)", "relative_intensity": 14, "raman_active": false, "kinetic_energy": "K 59%, O 37%"}, {"frequency_cm-1": 150, "symmetry": "Bg", "relative_intensity": null, "raman_active": true, "kinetic_energy": "O 73%, Li 16%", "motion": "shifts OH groups"}, {"frequency_cm-1": 194, "symmetry": "Bu (⊥ b)", "relative_intensity": 5, "raman_active": false, "kinetic_energy": "O 90%", "motion": "shifts OH groups"}, {"frequency_cm-1": 214, "symmetry": "Ag", "relative_intensity": null, "raman_active": true, "kinetic_energy": "O 81%", "motion": "shifts OH groups"}, {"frequency_cm-1": 231, "symmetry": "Bu (⊥ b)", "relative_intensity": 6, "raman_active": false, "kinetic_energy": "O 96%", "motion": "shifts OH groups"}, {"frequency_cm-1": 240, "symmetry": "Ag", "relative_intensity": null, "raman_active": true, "kinetic_energy": "O 95%", "motion": "shifts OH groups"}, {"frequency_cm-1": 243, "symmetry": "Au (∥ b)", "relative_intensity": 2, "raman_active": false, "kinetic_energy": "O 83%", "motion": "shifts OH groups"}, {"frequency_cm-1": 257, "symmetry": "Ag", "relative_intensity": null, "raman_active": true, "kinetic_energy": "O 87%", "motion": "shifts OH groups"}, {"frequency_cm-1": 260, "symmetry": "Bg", "relative_intensity": null, "raman_active": true, "kinetic_energy": "O 90%", "motion": "shifts OH groups"}, {"frequency_cm-1": 269, "symmetry": "Au (∥ b)", "relative_intensity": 0, "raman_active": false, "kinetic_energy": "O 85%", "motion": "shifts OH groups"}, {"frequency_cm-1": 310, "symmetry": "Ag", "relative_intensity": null, "raman_active": true, "kinetic_energy": "O 91%", "motion": "shifts OH groups"}, {"frequency_cm-1": 332, "symmetry": "Bg", "relative_intensity": null, "raman_active": true, "kinetic_energy": "O 67%, Li 28%", "motion": "shifts OH groups"}, {"frequency_cm-1": 348, "symmetry": "Bg", "relative_intensity": null, "raman_active": true, "kinetic_energy": "Li 68%, O 29%"}, {"frequency_cm-1": 359, "symmetry": "Bu (⊥ b)", "relative_intensity": 0, "raman_active": false, "kinetic_energy": "O 91%", "motion": "shifts OH groups"}, {"frequency_cm-1": 366, "symmetry": "Ag", "relative_intensity": null, "raman_active": true, "kinetic_energy": "O 92%", "motion": "shifts OH groups"}, {"frequency_cm-1": 370, "symmetry": "Bu (⊥ b)", "relative_intensity": 8, "raman_active": false, "kinetic_energy": "O 94%", "motion": "shifts OH groups"}, {"frequency_cm-1": 378, "symmetry": "Au (∥ b)", "relative_intensity": 10, "raman_active": false, "kinetic_energy": "Li 80%, O 19%"}, {"frequency_cm-1": 421, "symmetry": "Au (∥ b)", "relative_intensity": 2, "raman_active": false, "kinetic_energy": "Li 86%"}, {"frequency_cm-1": 449, "symmetry": "Ag", "relative_intensity": null, "raman_active": true, "kinetic_energy": "Li 80%"}, {"frequency_cm-1": 479, "symmetry": "Bg", "relative_intensity": null, "raman_active": true, "kinetic_energy": "Li 85%"}, {"frequency_cm-1": 481, "symmetry": "Bu (⊥ b)", "relative_intensity": 54, "raman_active": false, "kinetic_energy": "Li 77%, O 21%"}, {"frequency_cm-1": 504, "symmetry": "Au (∥ b)", "relative_intensity": 51, "raman_active": false, "kinetic_energy": "Li 76%, O 17%"}, {"frequency_cm-1": 512, "symmetry": "Bg", "relative_intensity": null, "raman_active": true, "kinetic_energy": "Li 88%"}, {"frequency_cm-1": 541, "symmetry": "Bu (⊥ b)", "relative_intensity": 37, "raman_active": false, "kinetic_energy": "Li 76%, O 20%"}, {"frequency_cm-1": 568, "symmetry": "Au (∥ b)", "relative_intensity": 3, "raman_active": false, "kinetic_energy": "H 92%", "motion": "turns OH groups"}, {"frequency_cm-1": 581, "symmetry": "Ag", "relative_intensity": null, "raman_active": true, "kinetic_energy": "Li 87%"}, {"frequency_cm-1": 614, "symmetry": "Ag", "relative_intensity": null, "raman_active": true, "kinetic_energy": "Li 82%"}, {"frequency_cm-1": 656, "symmetry": "Bu (⊥ b)", "relative_intensity": 3, "raman_active": false, "kinetic_energy": "Li 93%"}, {"frequency_cm-1": 690, "symmetry": "Bu (⊥ b)", "relative_intensity": 30, "raman_active": false, "kinetic_energy": "H 95%", "motion": "turns OH groups"}, {"frequency_cm-1": 692, "symmetry": "Bg", "relative_intensity": null, "raman_active": true, "kinetic_energy": "H 91%", "motion": "turns OH groups"}, {"frequency_cm-1": 727, "symmetry": "Ag", "relative_intensity": null, "raman_active": true, "kinetic_energy": "H 85%", "motion": "turns OH groups"}, {"frequency_cm-1": 811, "symmetry": "Au (∥ b)", "relative_intensity": 0, "raman_active": false, "kinetic_energy": "H 97%", "motion": "turns OH groups"}, {"frequency_cm-1": 846, "symmetry": "Bu (⊥ b)", "relative_intensity": 19, "raman_active": false, "kinetic_energy": "H 96%", "motion": "turns OH groups"}, {"frequency_cm-1": 851, "symmetry": "Ag", "relative_intensity": null, "raman_active": true, "kinetic_energy": "H 95%", "motion": "turns OH groups"}, {"frequency_cm-1": 856, "symmetry": "Bg", "relative_intensity": null, "raman_active": true, "kinetic_energy": "H 98%", "motion": "turns OH groups"}, {"frequency_cm-1": 918, "symmetry": "Au (∥ b)", "relative_intensity": 32, "raman_active": false, "kinetic_energy": "H 96%", "motion": "turns OH groups"}, {"frequency_cm-1": 919, "symmetry": "Bg", "relative_intensity": null, "raman_active": true, "kinetic_energy": "H 96%", "motion": "turns OH groups"}, {"frequency_cm-1": 1090, "symmetry": "Ag", "relative_intensity": null, "raman_active": true, "kinetic_energy": "H 98%", "motion": "turns OH groups"}, {"frequency_cm-1": 1102, "symmetry": "Bu (⊥ b)", "relative_intensity": 3, "raman_active": false, "kinetic_energy": "H 98%", "motion": "turns OH groups"}, {"frequency_cm-1": 3503, "symmetry": "Ag", "relative_intensity": null, "raman_active": true, "kinetic_energy": "H 94%", "motion": "stretches O–H"}, {"frequency_cm-1": 3503, "symmetry": "Bu (⊥ b)", "relative_intensity": 42, "raman_active": false, "kinetic_energy": "H 94%", "motion": "stretches O–H"}, {"frequency_cm-1": 3546, "symmetry": "Ag", "relative_intensity": null, "raman_active": true, "kinetic_energy": "H 94%", "motion": "stretches O–H"}, {"frequency_cm-1": 3553, "symmetry": "Bu (⊥ b)", "relative_intensity": 100, "raman_active": false, "kinetic_energy": "H 94%", "motion": "stretches O–H"}, {"frequency_cm-1": 3735, "symmetry": "Ag", "relative_intensity": null, "raman_active": true, "kinetic_energy": "H 94%", "motion": "stretches O–H"}, {"frequency_cm-1": 3736, "symmetry": "Bu (⊥ b)", "relative_intensity": 31, "raman_active": false, "kinetic_energy": "H 94%", "motion": "stretches O–H"}]}, "structure": {"cell": {"a": 5.663, "b": 5.034, "c": 5.946, "beta": 102.48}, "sites": [["K", "2e", 0.1579, 0.25, 0.2734], ["Li", "4f", 0.3487, 0.0043, 0.8156], ["O", "2e", 0.0881, 0.25, 0.7967], ["O", "2e", 0.6182, 0.25, 0.9207], ["O", "2e", 0.6763, 0.25, 0.4203], ["H", "2e", 0.6135, 0.25, 0.5586], ["H", "2e", 0.7806, 0.25, 0.8906], ["H", "2e", 0.9687, 0.25, 0.6518]], "relaxed_in": "r²SCAN+rVV10", "starting_structure": "a calculated one from the Materials Project"}, "ground_state": {"method": "r²SCAN+rVV10", "program": "dft", "energy_above_hull_meV_per_atom": 0, "magnetic_order": "none"}, "notes_on_the_results": {"notes": ["The Born charges, as means over directions and each element's atoms, are 1.16 for K, 0.96 for Li, −1.45 for O and 0.43 for H.", "The remaining notes are on the crystal's structure and ground state.", "Learned potentials relaxed some other structures of this formula and put them higher, and DFT didn't calculate them, so one may still be lower."]}, "run_times": {"this_property": ["r²SCAN+rVV10 finite-difference Γ-point phonons with their ground state (18 atoms, 60 k-points): 69 s on 16 vCPUs (AMD EPYC).", "r²SCAN DFPT permittivity and Born charges with their ground state (18 atoms, 60 k-points, further k-points of its own for the field's response): 10 s on 16 vCPUs (AMD EPYC).", "Together these used 21 vCPU-minutes."]}}